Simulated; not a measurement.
{"formula": "FeTi(PO4)2", "space_group": "P1", "property": "band gap and magnetic moments under pressure", "method": {"name": "r²SCAN+U (U = 2.5 eV on Fe and 1.4 eV on Ti), from cells of slightly less and more volume with the shape and atoms relaxed, at 0 K", "program": "dft", "known_error": "In our tests of r²SCAN on nine mostly stiff crystals without moments, the gap's dE/d ln V was on average 1.0 eV from the measured one and its dE/dP 7 meV per GPa, though a soft crystal's error per GPa can be many times that, and those tests say nothing of a magnet's slopes."}, "notes": ["The remaining notes are on the crystal's structure and ground state.", "In our tests on oxides, the gap in r²SCAN with a U missed measured ones by 0.5 eV on average, and was about as often too wide as too narrow.", "r²SCAN+U can choose the wrong magnetic order, or give one to a crystal that really has none.", "With a U, an order of the d orbitals can distort a crystal far more than it really does."], "caution": "Some of these results are doubtful; see the notes after them.", "values": {"gap_slope_with_pressure_meV_per_GPa": null, "gap_slope_with_log_volume_eV": null, "least_direct_gap_slope_with_log_volume_eV": null, "log_moment_slope_with_log_volume": null, "hydrostatic_bulk_modulus_GPa": null}, "structure": {"cell": {"a": 8.417, "b": 8.503, "c": 8.504, "alpha": 60.89, "beta": 61.22, "gamma": 61.18}, "sites": [["Fe", "1a", 0, 0, 0], ["Fe", "1a", 0.1384, 0.1376, 0.141], ["Fe", "1a", 0.4967, 0.4968, 0.497], ["Ti", "1a", 0.3497, 0.3487, 0.3492], ["Ti", "1a", 0.6394, 0.6409, 0.6428], ["Ti", "1a", 0.8539, 0.8535, 0.8535], ["P", "1a", 0.0409, 0.7401, 0.459], ["P", "1a", 0.2412, 0.5411, 0.9489], ["P", "1a", 0.455, 0.04, 0.7404], ["P", "1a", 0.5419, 0.9485, 0.2426], ["P", "1a", 0.7401, 0.456, 0.0422], ["P", "1a", 0.9451, 0.2434, 0.5411], ["O", "1a", 0.0373, 0.8978, 0.2709], ["O", "1a", 0.0811, 0.7373, 0.941], ["O", "1a", 0.1118, 0.309, 0.4912], ["O", "1a", 0.1818, 0.3898, 0.9739], ["O", "1a", 0.239, 0.5818, 0.4427], ["O", "1a", 0.2631, 0.0394, 0.8955], ["O", "1a", 0.3059, 0.4916, 0.1149], ["O", "1a", 0.3911, 0.9713, 0.1819], ["O", "1a", 0.4021, 0.5736, 0.7535], ["O", "1a", 0.4405, 0.2347, 0.5798], ["O", "1a", 0.4893, 0.1152, 0.3063], ["O", "1a", 0.5188, 0.8849, 0.6592], ["O", "1a", 0.5711, 0.7548, 0.4057], ["O", "1a", 0.5798, 0.4393, 0.2375], ["O", "1a", 0.6157, 0.9985, 0.8077], ["O", "1a", 0.658, 0.5162, 0.8872], ["O", "1a", 0.7393, 0.9426, 0.0831], ["O", "1a", 0.7481, 0.4047, 0.5715], ["O", "1a", 0.8031, 0.6196, 0.999], ["O", "1a", 0.8872, 0.6544, 0.5219], ["O", "1a", 0.8969, 0.2665, 0.0446], ["O", "1a", 0.9399, 0.0824, 0.7365], ["O", "1a", 0.9692, 0.185, 0.3904], ["O", "1a", 0.9976, 0.8044, 0.6209]], "relaxed_in": "r²SCAN+U (U = 2.5 eV on Fe and 1.4 eV on Ti)", "starting_structure": "a calculated one from the Materials Project"}, "ground_state": {"method": "r²SCAN+U", "program": "dft", "energy_above_hull_meV_per_atom": 19, "band_gap_eV": 0.51, "magnetic_order": "antiferromagnetic"}, "notes_on_the_results": {"notes": ["Under pressure the cell's shape doesn't follow smoothly, so the numbers that follow may be far off, and don't count as results. With 2% less and more volume (steps of 0.02 in ln V), and the shape and atoms relaxed, in the same magnetic order, the pressure changes by +2.76 and −2.58 GPa, which is a bulk modulus of 133 GPa. Each 1% of volume changes a by 0.43%, b by 0.33% and c by 0.44%, and the angles too. The r²SCAN+U gap changes by −1 meV when squeezed and by +16 meV when stretched. Those make no single slope. The squeezed side alone gives a dE/d ln V of 0.03 eV and the stretched side 0.79, and neither counts as a result. The least direct gap changes by +1 meV when squeezed and by +14 meV when stretched. Those make no single slope. The squeezed side alone gives a dE/d ln V of −0.06 eV and the stretched side 0.70, and neither counts as a result. The integral of the spin density's size, which is 0.34 μB per atom, changes by −0.02% when squeezed and by −0.04% when stretched, so d ln m/d ln V is −0.01.", "The remaining notes are on the crystal's structure and ground state.", "The crystal's structure is within 0.1 Å of space group R3.", "The crystal's relaxation began in space group R3 with 36 atoms in the primitive cell, and didn't keep that symmetry."]}, "run_times": {"this_property": ["r²SCAN+U relaxation in a fixed cell, 11 runs (72 atoms, 60 k-points, spin-polarised): from 16 min (4 steps) to 86 min (14 steps) on 16 vCPUs (AMD EPYC), summing to 6.3 h.", "r²SCAN+U single point with band energies, 3 runs (72 atoms, 60 k-points, bands at 47 k-points, spin-polarised): 4.0 to 11 min each on 16 vCPUs (AMD EPYC), summing to 20 min.", "Together these used 106 vCPU-hours."]}}